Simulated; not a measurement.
{"formula": "Y3Pd4Si4", "space_group": "Immm", "property": "Bader charges", "method": {"name": "r²SCAN, with Bader's analysis of the density", "program": "our DFT code", "known_error": "In our tests on over 100 crystals, our DFT code's and VASP's mean charges of an element differed by 0.01 e in the median, and by about 0.3 e at most, in perchlorates, where our DFT code's match a calculation with all the electrons."}, "notes": ["Sites are numbered by element in the order of the structure's list, and are given only where an element's atoms differ by 0.05 e or more.", "A Bader charge is not an oxidation state: in a salt it's usually smaller, and in an alloy it also counts how the atoms share the space.", "Our own script averages the atoms' charges, and gives any maximum of the density on a bond between two like atoms of a non-metal or metalloid to those atoms.", "Electrons between the atoms, as in an electride, count as an atom's unless the density has a maximum there."], "structure": {"cell": {"a": 4.13, "b": 6.942, "c": 13.665}, "sites": [["Y", "2a", 0, 0, 0], ["Y", "4j", 0.5, 0, 0.3748], ["Pd", "8l", 0, 0.2992, 0.3245], ["Si", "4h", 0, 0.1818, 0.5], ["Si", "4i", 0, 0, 0.2192]], "relaxed_in": "r²SCAN", "starting_structure": "a calculated one from the Alexandria database"}, "values": {"mean_charges_e": {"Y": 1.71, "Pd": -0.83, "Si": -0.45}, "charges_of_unlike_sites_e": {"Si1": -0.94, "Si2": 0.03}, "mean_basin_volumes_Å3": {"Y": 14.7, "Pd": 19.5, "Si": 18.5}}, "ground_state": {"method": "r²SCAN", "program": "our DFT code", "energy_above_hull_meV_per_atom": 35, "magnetic_order": "none"}, "notes_on_the_results": {"notes": ["The remaining notes are on the crystal's structure and ground state.", "Another structure of this formula, one built by analogy with a form of Ce₃Pd₄Si₄, in space group Immm too but with its atoms arranged differently, lies 15 meV per atom below the crystal."]}, "run_times": {"this_property": ["Our DFT code, r²SCAN single point with Bader charges (11 atoms, 480 k-points): 28 s on 4 vCPUs (AMD EPYC)."]}}